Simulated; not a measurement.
{"molecule": "WCl5(OEt)", "what": "How pentachloro(ethoxo)tungsten ionises, takes up an electron and breaks into ions, in the gas", "formula": "C2H5Cl5OW", "ligands": {"OEt": "ethoxo"}, "about": "Each species is calculated as one molecule in vacuum, in its lowest form found. Molecules are chosen to fill series, and some have never been made.", "series": ["The ions of WCl5X, in the gas", "Ions by the loss of Cl from WCl5X, in the gas", "Ions by the loss of X from WCl5X, in the gas"], "method": {"program": "PySCF 2.15.1, with density fitting. Our own code converges most of its orbitals, by direct minimisation, moves the atoms, and does some of its sums in a faster order.", "structures": "Relaxed in ωB97X-D3(BJ) and def2-TZVP (def2-SVP on C and H past 12 atoms), with core potentials beyond Kr, and with diffuse s and p functions for an anion. Differences of its forces gave the harmonic vibrations. Hirshfeld's charges and spins rest on spherical, spin-restricted Hartree–Fock atoms in their ground configurations, with fractional fillings.", "search": "A neutral's shapes, conformers and spins were searched with the learned potential OrbMol-v2, and then with DFT. Each ion was relaxed in its likely spins, first in def2-SVP, from the neutral's structure, from forms that the potential proposed and, with up to 8 atoms, from stretched and bent ones. It's the lowest form that any start reached, even if its bonds changed. Other isomers weren't searched for, and may lie lower.", "energies": "Differences of single points on those structures, with all electrons and scalar relativity (X2C), in x2c-TZVPPall with diffuse s, p and d functions (on H, x2c-TZVPall with a diffuse s). Each electronic state is the lowest found in ωB97X-D3(BJ), and the other methods start from it. Open shells are unrestricted, and so is a singlet where that was found to lower it. The main method is ωB97M-V, whose VV10 term is added after convergence, and B2GP-PLYP is a double hybrid. Each species has the spin that is lowest in ωB97M-V, unless all three other functionals put another lower. PBE0, and r²SCAN more so, tend to spread a hole or an extra electron too widely, which makes such ions too stable. An anion counts only if it holds its electron, in ωB97M-V and at its own structure, since the energy of one that doesn't depends on the basis.", "shared_terms": "Every method's value includes the same spin–orbit shift, from two-component X2C with Boettger's screening, in a split-valence basis, with 30% exact and 70% non-collinear Slater exchange, whose spin part is scaled where a transition metal's spin would otherwise change. In tests that scaling itself lowered a state by up to 0.14 eV (2% of an ionisation energy), and which states had it isn't recorded. The shift can also miss much of a degenerate level's lowering, which matters most in small radicals of heavy metals. Adiabatic values and thresholds are for 0 K, with the same unscaled zero-point energies. Vertical ones have none. An affinity is positive where the anion lies below the neutral.", "neutrals_whose_search_was_refined_in_PBE0-D3(BJ)_in_dft": ["WCl5(OEt)", "WCl5", "OEt"]}, "checks_against_measurements": ["On 24 measured vertical ionisation energies of transition metals' compounds (d⁰ and d¹⁰ halides and oxides, metallocenes and two carbonyls), ωB97M-V is off by a mean of 0.22 eV (2.3%), which passes the limit of 5% that was set beforehand, as do its trends. It had no case like this one, so this counts as unchecked.", "On 23 measured adiabatic ionisation energies of transition metals' compounds (small oxides, carbonyls, Cp compounds and three monofluorides), ωB97M-V is off by a mean of 0.22 eV (2.9%), which passes the limit of 5% that was set beforehand, as do its trends. It had no case like this one, so this counts as unchecked.", "On 36 measured adiabatic electron affinities of transition metals' compounds (mostly oxides and carbonyls, with only two halides), ωB97M-V is off by a mean of 0.20 eV (9.8%), which passes the limit of 12% that was set beforehand, as do its trends. It had no case like this one, so this counts as unchecked.", "On 14 measured vertical detachment energies (two thirds of them of metal halides' closed-shell anions), ωB97M-V is off by a mean of 0.13 eV (2.7%), but that is too few to judge. It gave no value for 1 more. Its mean signed error is -2.0%, and its largest is 0.22 eV. Its differences between related molecules are 17% off, and 5 of the 5 that are clearly not zero have the right sign. The other methods' mean errors are PBE0-D3(BJ) 11.1% on 14, r²SCAN-D4 15.0% on 14, B2GP-PLYP-D3(BJ) 5.4% on 14, CCSD(T) 1.2% on 14.", "On 16 measured thresholds of dissociative ionisation (of halomethanes, three hydrides and three carbonyls), ωB97M-V is off by a mean of 0.25 eV (2.1%), which passes the limit of 3% that was set beforehand, as do its trends. It had no case like this one, so this counts as unchecked.", "Vertical affinities and the other thresholds have no check of their own."], "check_of_the_search": "120 of these molecules, of up to 25 atoms, were drawn at random and calculated again from other starts, with twice the search. Of 63 main-group ones, 59 kept their ionisation energies and adiabatic affinity within 0.05 eV (about 0.5% of an ionisation energy), and in 1 a value changed by over 0.2 eV or only one search found the ion. Of 57 with a transition metal, 54 kept their ionisation energies and adiabatic affinity within 0.05 eV (about 0.5% of an ionisation energy), and in none a value changed by over 0.2 eV or only one search found the ion.", "check_in_a_second_code": "Psi4 1.11 repeated ωB97M-V's single points for 56 small molecules drawn at random, from its own first guess and with no search for the electronic state. Of 99 adiabatic ionisation energies and affinities, 88 agree within 0.02 eV (about 0.2% of an ionisation energy, or 1% of an affinity), and 9 differ by over 0.1 eV. In 8 of those Psi4's total energies are the higher, as they would be if it stopped in a higher state. The median difference is 0.3 meV. ", "doubts": ["Some of these results are doubtful; see the notes after them."], "ionisation": {"vertical_ionisation_energy": {"eV": {"ωB97M-V": 10.71, "PBE0-D3(BJ)": 10.31, "r²SCAN-D4": 9.99, "B2GP-PLYP-D3(BJ)": 10.52}, "agreement": "They agree on its sign, and span 0.72 eV (7% of ωB97M-V's).", "of_which_eV": {"spin–orbit": -0.02}}, "adiabatic_ionisation_energy": {"eV": {"ωB97M-V": 9.66, "PBE0-D3(BJ)": 9.53, "r²SCAN-D4": 9.52, "B2GP-PLYP-D3(BJ)": 9.6}, "agreement": "They agree on its sign, and span 0.14 eV (1% of ωB97M-V's).", "of_which_eV": {"zero-point": 0.01, "spin–orbit": -0.02}}, "the_ion's_relaxation_from_the_neutral's_structure_in_ωB97M-V_eV": -1.05, "the_orbital_that_is_emptied_in_ωB97M-V": {"percent_on": {"Cl 3p": 99}, "rms_radius_Å": 2.1, "without_that_electron_it_is_a": "doublet"}}, "attachment": {"vertical_electron_affinity": {"eV": {"ωB97M-V": 3.74, "PBE0-D3(BJ)": 3.38, "r²SCAN-D4": 3.11, "B2GP-PLYP-D3(BJ)": 3.26}, "agreement": "They agree on its sign, and span 0.63 eV (17% of ωB97M-V's).", "of_which_eV": {"spin–orbit": 0.05}}, "adiabatic_electron_affinity": {"eV": {"ωB97M-V": 3.99, "PBE0-D3(BJ)": 3.61, "r²SCAN-D4": 3.38, "B2GP-PLYP-D3(BJ)": 3.51}, "agreement": "They agree on its sign, and span 0.61 eV (15% of ωB97M-V's).", "of_which_eV": {"zero-point": 0.02, "spin–orbit": 0.04}}, "anion's_vertical_detachment_energy": {"eV": {"ωB97M-V": 4.17, "PBE0-D3(BJ)": 3.77, "r²SCAN-D4": 3.47, "B2GP-PLYP-D3(BJ)": 3.61}, "agreement": "They agree on its sign, and span 0.70 eV (17% of ωB97M-V's).", "of_which_eV": {"spin–orbit": 0.05}}, "the_ion's_relaxation_from_the_neutral's_structure_in_ωB97M-V_eV": -0.24, "the_extra_electron's_orbital_in_the_relaxed_anion_in_ωB97M-V": {"percent_on": {"W 5d": 64, "Cl 3p": 33}, "rms_radius_Å": 1.8, "without_that_electron_it_is_a": "singlet"}}, "breaking": {"a_threshold_is": "The least energy that an electron has to bring, for two parts at rest in their lowest forms. An ion can appear later than that, since no barrier or rate of breaking is calculated, and attachment happens only at the molecule's resonances, which aren't calculated either. A negative threshold means that the step gives out energy. To break a bond into neutrals or an ion pair, an electron usually has to excite the molecule first, which can take several eV more than the energy given. Only the breaks that are listed were calculated, and another, such as one within a ligand or the loss of H2 or HX, may need less.", "breaks": [{"parts": [{"species": "WCl4(OEt)", "name": "tetrachloro(ethoxo)tungsten", "spins": {"WCl4(OEt)": "doublet", "WCl4(OEt)⁺": "singlet", "WCl4(OEt)⁻": "triplet"}, "in_ωB97M-V_eV": {"adiabatic ionisation energy": 8.14, "adiabatic electron affinity": 2.96}}, {"species": "Cl", "name": "chlorine atom", "spins": {"Cl": "doublet", "Cl⁺": "triplet", "Cl⁻": "singlet"}, "in_ωB97M-V_eV": {"adiabatic ionisation energy": 12.99, "adiabatic electron affinity": 3.59}}], "thresholds": [{"bond dissociation energy at 0 K": "WCl5(OEt) → WCl4(OEt) + Cl", "eV": {"ωB97M-V": 2.07, "PBE0-D3(BJ)": 2.37, "r²SCAN-D4": 2.66, "B2GP-PLYP-D3(BJ)": 2.51}, "agreement": "They agree on its sign, and span 0.59 eV (29% of ωB97M-V's).", "of_which_eV": {"zero-point": -0.04, "spin–orbit": -0.09}}, {"dissociative ionisation": "e⁻ + WCl5(OEt) → WCl4(OEt)⁺ + Cl + 2 e⁻", "eV": {"ωB97M-V": 10.21, "PBE0-D3(BJ)": 10.21, "r²SCAN-D4": 10.28, "B2GP-PLYP-D3(BJ)": 10.2}, "agreement": "They agree on its sign, and span 0.08 eV (1% of ωB97M-V's).", "of_which_eV": {"zero-point": -0.03, "spin–orbit": -0.06}, "dissociation_energy_of_WCl5(OEt)⁺_into_these_in_ωB97M-V_eV": 0.55}, {"dissociative ionisation": "e⁻ + WCl5(OEt) → WCl4(OEt) + Cl⁺ + 2 e⁻", "eV": {"ωB97M-V": 15.05, "PBE0-D3(BJ)": 15.34, "r²SCAN-D4": 15.68, "B2GP-PLYP-D3(BJ)": 15.4}, "agreement": "They agree on its sign, and span 0.63 eV (4% of ωB97M-V's).", "of_which_eV": {"zero-point": -0.04, "spin–orbit": -0.07}, "dissociation_energy_of_WCl5(OEt)⁺_into_these_in_ωB97M-V_eV": 5.39}, {"dissociative attachment": "e⁻ + WCl5(OEt) → WCl4(OEt)⁻ + Cl", "eV": {"ωB97M-V": -0.89, "PBE0-D3(BJ)": -0.35, "r²SCAN-D4": 0.09, "B2GP-PLYP-D3(BJ)": -0.15}, "agreement": "They disagree on its sign, and span 0.98 eV (110% of ωB97M-V's).", "of_which_eV": {"zero-point": -0.07, "spin–orbit": -0.09}, "dissociation_energy_of_WCl5(OEt)⁻_into_these_in_ωB97M-V_eV": 3.1}, {"dissociative attachment": "e⁻ + WCl5(OEt) → WCl4(OEt) + Cl⁻", "eV": {"ωB97M-V": -1.52, "PBE0-D3(BJ)": -1.15, "r²SCAN-D4": -0.91, "B2GP-PLYP-D3(BJ)": -0.99}, "agreement": "They agree on its sign, and span 0.61 eV (40% of ωB97M-V's).", "of_which_eV": {"zero-point": -0.04, "spin–orbit": -0.05}, "dissociation_energy_of_WCl5(OEt)⁻_into_these_in_ωB97M-V_eV": 2.47}, {"ion pair": "e⁻ + WCl5(OEt) → WCl4(OEt)⁺ + Cl⁻ + e⁻", "eV": {"ωB97M-V": 6.63, "PBE0-D3(BJ)": 6.69, "r²SCAN-D4": 6.71, "B2GP-PLYP-D3(BJ)": 6.69}, "agreement": "They agree on its sign, and span 0.08 eV (1% of ωB97M-V's).", "of_which_eV": {"zero-point": -0.03, "spin–orbit": -0.02}}]}, {"parts": [{"species": "WCl5", "name": "tungsten pentachloride", "spins": {"WCl5": "doublet", "WCl5⁺": "singlet", "WCl5⁻": "triplet"}, "in_ωB97M-V_eV": {"adiabatic ionisation energy": 8.82, "adiabatic electron affinity": 3.58}}, {"species": "OEt", "name": "ethoxyl radical", "spins": {"OEt": "doublet", "OEt⁺": "singlet", "OEt⁻": "singlet"}, "in_ωB97M-V_eV": {"adiabatic ionisation energy, to OEt⁺ (rearranged)": 6.28, "adiabatic electron affinity": 1.55}, "notes": ["OEt⁺ has 1 stretched or broken C–H bond (1.89 Å) and 1 new O–H contact at a bonding distance (0.98 Å).", "In the search's def2-SVP, the lowest form with the neutral's bonds is a triplet 3.9 eV higher, which may not be a minimum."]}], "thresholds": [{"bond dissociation energy at 0 K": "WCl5(OEt) → WCl5 + OEt", "eV": {"ωB97M-V": 2.59, "PBE0-D3(BJ)": 2.72, "r²SCAN-D4": 2.95, "B2GP-PLYP-D3(BJ)": 3.13}, "agreement": "They agree on its sign, and span 0.54 eV (21% of ωB97M-V's).", "of_which_eV": {"zero-point": -0.19, "spin–orbit": -0.1}}, {"dissociative ionisation": "e⁻ + WCl5(OEt) → WCl5⁺ + OEt + 2 e⁻", "eV": {"ωB97M-V": 11.41, "PBE0-D3(BJ)": 11.26, "r²SCAN-D4": 11.28, "B2GP-PLYP-D3(BJ)": 11.53}, "agreement": "They agree on its sign, and span 0.27 eV (2% of ωB97M-V's).", "of_which_eV": {"zero-point": -0.17, "spin–orbit": 0.02}, "dissociation_energy_of_WCl5(OEt)⁺_into_these_in_ωB97M-V_eV": 1.75}, {"dissociative ionisation": "e⁻ + WCl5(OEt) → WCl5 + OEt⁺ (rearranged) + 2 e⁻", "eV": {"ωB97M-V": 8.87, "PBE0-D3(BJ)": 9.12, "r²SCAN-D4": 9.39, "B2GP-PLYP-D3(BJ)": 9.41}, "agreement": "They agree on its sign, and span 0.54 eV (6% of ωB97M-V's).", "of_which_eV": {"zero-point": -0.07, "spin–orbit": -0.1}, "dissociation_energy_of_WCl5(OEt)⁺_into_these_in_ωB97M-V_eV": -0.79}, {"dissociative attachment": "e⁻ + WCl5(OEt) → WCl5⁻ + OEt", "eV": {"ωB97M-V": -0.99, "PBE0-D3(BJ)": -0.58, "r²SCAN-D4": -0.17, "B2GP-PLYP-D3(BJ)": -0.14}, "agreement": "They agree on its sign, and span 0.85 eV (86% of ωB97M-V's).", "of_which_eV": {"zero-point": -0.21, "spin–orbit": -0.03}, "dissociation_energy_of_WCl5(OEt)⁻_into_these_in_ωB97M-V_eV": 3.0}, {"dissociative attachment": "e⁻ + WCl5(OEt) → WCl5 + OEt⁻", "eV": {"ωB97M-V": 1.04, "PBE0-D3(BJ)": 1.26, "r²SCAN-D4": 1.46, "B2GP-PLYP-D3(BJ)": 1.52}, "agreement": "They agree on its sign, and span 0.48 eV (46% of ωB97M-V's).", "of_which_eV": {"zero-point": -0.18, "spin–orbit": -0.1}, "dissociation_energy_of_WCl5(OEt)⁻_into_these_in_ωB97M-V_eV": 5.03}, {"ion pair": "e⁻ + WCl5(OEt) → WCl5⁻ + OEt⁺ (rearranged) + e⁻", "eV": {"ωB97M-V": 5.29, "PBE0-D3(BJ)": 5.82, "r²SCAN-D4": 6.27, "B2GP-PLYP-D3(BJ)": 6.15}, "agreement": "They agree on its sign, and span 0.98 eV (19% of ωB97M-V's).", "of_which_eV": {"zero-point": -0.09, "spin–orbit": -0.03}}]}], "notes": ["In ωB97M-V the lowest dissociative ionisation here is e⁻ + WCl5(OEt) → WCl5 + OEt⁺ (rearranged) + 2 e⁻, at 8.87 eV. It's the lowest in the other methods too.", "Of the thresholds given, the lowest whose ion keeps its own bonds is e⁻ + WCl5(OEt) → WCl4(OEt)⁺ + Cl + 2 e⁻, at 10.21 eV.", "In ωB97M-V the form found of WCl5(OEt)⁺ lies 0.79 eV above WCl5 and OEt⁺ (rearranged), so it's at best metastable, and a loose complex of those would be lower.", "In ωB97M-V the lowest dissociative attachment here is e⁻ + WCl5(OEt) → WCl4(OEt) + Cl⁻, at -1.52 eV. It's the lowest in the other methods too."]}, "structures": [{"species": "WCl5(OEt)", "spin": "singlet", "in_ωB97X-D3(BJ)": {"parts": [{"part": "W", "count": 1, "Hirshfeld_charge_e": 0.62}, {"part": "Cl", "count": 2, "distances_Å": {"W–Cl": 2.316}, "Hirshfeld_charge_e": -0.15}, {"part": "Cl", "count": 3, "distances_Å": {"W–Cl": 2.289}, "Hirshfeld_charge_e": -0.14}, {"part": "OEt", "count": 1, "distances_Å": {"W–O": 1.803}, "Hirshfeld_charge_e": 0.06}], "angles_degrees": {"Cl–W–Cl": [87, 88, 90, 92, 178], "Cl–W–O": [86, 95, 170]}, "zero_point_energy_eV": 2.129, "atoms_Å": "W 0.000 0.000 0.000; Cl 1.786 1.445 -0.291; Cl 1.058 -1.660 -1.219; Cl 1.122 -0.806 1.826; Cl -1.069 1.579 1.255; Cl -1.766 -1.399 0.367; C -1.478 1.495 -3.652; C -0.268 0.944 -2.927; O -0.601 0.616 -1.584; H -1.845 2.410 -3.164; H -2.292 0.755 -3.678; H -1.198 1.741 -4.688; H 0.116 0.014 -3.381; H 0.560 1.671 -2.865"}}, {"species": "WCl5(OEt)⁺", "spin": "doublet", "⟨S²⟩_in_ωB97M-V": 0.76, "starts_relaxed": {"by the learned potential": 23, "by DFT": 3}, "in_ωB97X-D3(BJ)": {"parts": [{"part": "W", "count": 1, "Hirshfeld_charge_e": 0.64, "Hirshfeld_spin": 0.01}, {"part": "Cl", "count": 2, "distances_Å": {"W–Cl": 2.206}, "Hirshfeld_charge_e": 0.04, "Hirshfeld_spin": 0.0}, {"part": "Cl", "count": 1, "distances_Å": {"W–Cl": 2.25}, "Hirshfeld_charge_e": -0.04, "Hirshfeld_spin": 0.0}, {"part": "Cl", "count": 2, "distances_Å": {"W–Cl": 2.45}, "Hirshfeld_charge_e": 0.06, "Hirshfeld_spin": 0.5}, {"part": "OEt", "count": 1, "distances_Å": {"W–O": 1.779}, "Hirshfeld_charge_e": 0.18, "Hirshfeld_spin": 0.0}], "angles_degrees": {"Cl–W–Cl": [62, 85, 92, 93, 95, 108, 157], "Cl–W–O": [84, 85, 94, 95, 168]}, "zero_point_energy_eV": 2.135, "atoms_Å": "W 0.000 0.000 0.000; Cl -0.061 -2.200 -0.142; Cl -1.617 0.635 1.352; Cl 1.508 -0.079 1.668; Cl 1.956 0.254 -1.454; Cl 0.840 2.264 -0.380; C -1.074 -0.545 -3.776; C -1.184 0.658 -2.865; O -0.923 0.260 -1.499; H -1.805 -1.320 -3.503; H -0.060 -0.971 -3.755; H -1.288 -0.220 -4.806; H -0.443 1.442 -3.088; H -2.191 1.100 -2.850"}}, {"species": "WCl5(OEt)⁻", "spin": "doublet", "⟨S²⟩_in_ωB97M-V": 0.75, "starts_relaxed": {"by the learned potential": 23, "by DFT": 3}, "in_ωB97X-D3(BJ)": {"parts": [{"part": "W", "count": 1, "Hirshfeld_charge_e": 0.49, "Hirshfeld_spin": 0.78}, {"part": "Cl", "count": 2, "distances_Å": {"W–Cl": 2.388}, "Hirshfeld_charge_e": -0.3, "Hirshfeld_spin": 0.06}, {"part": "Cl", "count": 1, "distances_Å": {"W–Cl": 2.328}, "Hirshfeld_charge_e": -0.24, "Hirshfeld_spin": 0.0}, {"part": "Cl", "count": 2, "distances_Å": {"W–Cl": 2.346}, "Hirshfeld_charge_e": -0.28, "Hirshfeld_spin": 0.06}, {"part": "OEt", "count": 1, "distances_Å": {"W–O": 1.822}, "Hirshfeld_charge_e": -0.1, "Hirshfeld_spin": -0.02}], "angles_degrees": {"Cl–W–Cl": [87, 89, 90, 91, 92, 179], "Cl–W–O": [86, 95, 170]}, "zero_point_energy_eV": 2.105, "atoms_Å": "W 0.000 0.000 0.000; Cl 1.852 1.468 -0.342; Cl 1.049 -1.681 -1.333; Cl 1.171 -0.870 1.815; Cl -1.037 1.617 1.347; Cl -1.819 -1.432 0.385; C -1.463 1.463 -3.683; C -0.267 0.971 -2.888; O -0.649 0.657 -1.571; H -1.892 2.367 -3.224; H -2.246 0.689 -3.725; H -1.154 1.705 -4.713; H 0.173 0.056 -3.322; H 0.531 1.731 -2.820"}}], "notes_on_the_results": {"doubts": ["ωB97M-V lies 0.54 eV outside the other functionals' range for e⁻ + WCl5(OEt) → WCl4(OEt)⁻ + Cl (and over 0.3 eV for the vertical electron affinity, the adiabatic electron affinity, the anion's vertical detachment energy and 3 more thresholds), so the main value is unsure. In smaller compounds of transition metals where it did so, CCSD(T) usually lay towards the others.", "OEt keeps 1 imaginary mode, of up to 64i cm⁻¹, which pushing the atoms that way didn't remove."]}, "run_times": ["ωB97X-D3(BJ) relaxations of a neutral species, with its vibrations, and its single points in four functionals and with spin–orbit coupling, and its ions at that structure, its Hartree–Fock orbitals and its dipole in small fields, in PySCF (14 atoms): 1,931 s on 16 vCPUs (AMD EPYC).", "search over the ions' shapes, conformers and spins, with the learned potential OrbMol-v2, 4 runs (6 to 14 atoms): 30 to 106 s each on 4 vCPUs (AMD EPYC, Intel Xeon).", "ωB97X-D3(BJ) relaxations of a cation, with its vibrations, and its single points in four functionals and with spin–orbit coupling, in PySCF (14 atoms): 1,433 s on 16 vCPUs (AMD EPYC).", "ωB97X-D3(BJ) relaxations of an anion, with its vibrations, and its single points in four functionals and with spin–orbit coupling, in PySCF (14 atoms): 2,571 s on 16 vCPUs (AMD EPYC).", "search over shapes, conformers and spins, with the learned potential OrbMol-v2 (13 atoms): 55 s on 4 vCPUs (AMD EPYC).", "ωB97X-D3(BJ) relaxations of a neutral species, with its vibrations, and its single points in four functionals and with spin–orbit coupling, and its ions at that structure, its Hartree–Fock orbitals and its dipole in small fields, in PySCF, 2 runs (6 to 13 atoms): 1,777 to 2,119 s each on 8 vCPUs (AMD EPYC).", "ωB97X-D3(BJ) relaxations of a cation, with its vibrations, and its single points in four functionals and with spin–orbit coupling, in PySCF, 2 runs (6 to 13 atoms): 1,019 to 1,758 s each on 8 vCPUs (AMD EPYC).", "ωB97X-D3(BJ) relaxations of an anion, with its vibrations, and its single points in four functionals and with spin–orbit coupling, in PySCF, 2 runs (6 to 13 atoms): 2,728 to 3,865 s each on 8 vCPUs (AMD EPYC).", "ωB97X-D3(BJ) relaxations of a neutral species, with its vibrations, and its single points in four functionals and with spin–orbit coupling, and its ions at that structure, its Hartree–Fock orbitals and its dipole in small fields, in PySCF, 2 runs (1 to 8 atoms): 20 to 363 s each on 4 vCPUs (AMD EPYC).", "ωB97X-D3(BJ) relaxations of a cation, with its vibrations, and its single points in four functionals and with spin–orbit coupling, in PySCF, 2 runs (1 to 8 atoms): 14 to 271 s each on 4 vCPUs (AMD EPYC).", "ωB97X-D3(BJ) relaxations of an anion, with its vibrations, and its single points in four functionals and with spin–orbit coupling, in PySCF, 2 runs (1 to 8 atoms): 13 to 289 s each on 4 vCPUs (AMD EPYC)."]}